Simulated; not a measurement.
{"formula": "Ni14PdPt", "space_group": "Amm2", "property": "orbital make-up of the electronic states", "method": {"name": "r²SCAN, with Löwdin's projections of the states", "program": "our DFT code", "known_error": "In our tests on 61 crystals, our DFT code and VASP agreed within 0.05 eV on a centre and 1 point on a share nine times in ten, but another choice of orbitals often changes a share by 10 to 60% of itself, and typically moves a centre by 0.1 eV, or by 0.3 for an early metal's d and 0.7 for a metal's p."}, "notes": ["Our DFT code projects the states on free atoms' orbitals, made orthogonal by Löwdin's method, and our own script averages over energy, so counts and shares are approximate.", "A shell's centre is the mean energy of the middle 80% of its filled states, over all its element's atoms, and its marks are the means around their 10% and 90% points. Its count includes its share of the bonds, so a formally empty shell has one too.", "Energies are from the Fermi level, and states are counted down to −12 eV. A shell may have gaps between its marks, so its centre is a mean and needn't be a level. Weight in a distant band can pull a mark far out, and the centre too.", "Densities of states are of both spins, and are converged to about 5%, except beside narrow peaks and in dips. Those at the Fermi level are averaged over about 0.1 eV, so beside a steep edge they take in its tail.", "The rest of the states lies in shells that aren't named, such as most elements' outer s, or in no orbital, as between the atoms. Most metals' empty p shells aren't projected on, so their neighbours' counts and shares take in part of that weight.", "These states are calculated without spin–orbit coupling, which would split Pt 5d.", "The remaining notes are on the crystal's structure and ground state.", "r²SCAN can give a metal moments that are too large, or that the real one lacks, and can choose the wrong order."], "structure": {"cell": {"a": 8.205, "b": 5.091, "c": 8.66}, "sites": [["Ni", "2a", 0, 0, -0.0002], ["Ni", "2a", 0, 0, 0.5], ["Ni", "4c", 0.243, 0, 0.1657], ["Ni", "4c", 0.2445, 0, 0.6656], ["Ni", "4d", 0, 0.2494, 0.7492], ["Ni", "4e", 0.5, 0.2499, 0.0863], ["Ni", "8f", 0.24, 0.2498, 0.9198], ["Pd", "2b", 0.5, 0, 0.3371], ["Pt", "2b", 0.5, 0, 0.8372]], "relaxed_in": "r²SCAN", "starting_structure": "a calculated one from the Alexandria database"}, "values": {"filled_shells": {"Ni 3d": {"electrons_per_atom": 8.8, "centre_eV": -2.27, "lower_mark_eV": -4.3, "upper_mark_eV": -0.7}, "Pd 4d": {"electrons_per_atom": 9.3, "centre_eV": -3.88, "lower_mark_eV": -6.1, "upper_mark_eV": -1.2}, "Pt 5d": {"electrons_per_atom": 9.0, "centre_eV": -4.18, "lower_mark_eV": -6.1, "upper_mark_eV": -1.1}}, "states_at_the_fermi_level_per_eV_per_atom": 0.88, "mean_states_per_eV_per_atom_in_ranges_from_the_fermi_level": {"−1.5 to 0 eV": 1.8, "−0.3 to 0 eV": 1.02, "0 to 0.3 eV": 0.88, "0 to 1.5 eV": 0.68}, "shares_at_the_fermi_level_percent": {"Ni 3d": 84, "Pt 5d": 3, "Pd 4d": 3, "the rest": 10}, "states_at_the_fermi_level_per_eV_per_atom_of_its_element": {"Ni 3d": 0.84, "Pd 4d": 0.37, "Pt 5d": 0.44}}, "ground_state": {"method": "r²SCAN", "program": "our DFT code", "energy_above_hull_meV_per_atom": 46, "magnetic_order": "ferromagnetic"}, "notes_on_the_results": {"notes": ["Within 1.5 eV of the Fermi level the density of states, per eV and atom and averaged over about 0.1 eV, is highest (2.93) at the lower end of that range. Within 1.5 eV of the Fermi level it is lowest (0.29) at the upper end of that range."]}, "run_times": {"this_property": ["Our DFT code, r²SCAN single point with density of states (16 atoms, 320 k-points, 1,800-point k-mesh for the density of states, spin-polarised): 12 min on 16 vCPUs (Intel Xeon)."]}}